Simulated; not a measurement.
{"formula": "Ni3Se2", "space_group": "R32", "property": "optical response and colour of a metal", "method": {"name": "r²SCAN", "program": "dft", "known_error": "In our tests on 21 metals, its reflectance near 633 nm missed the measured one by 4 percentage points in the median, but by 19 to 28 in copper, TiN and AuAl₂, and in an earlier test by 38 in VN."}, "notes": ["The spectrum is that of independent particles, without local fields or spin–orbit coupling. The free electrons' damping isn't calculated, but taken as 0.1 eV. The transitions between bands are smeared by 0.1 eV, and their lifetimes, which would smooth peaks and dips, are left out.", "A reflectance is a flat surface's at normal incidence, and the colour is that of its mirror reflection in daylight. They and ε are means over polarisations. The film is free-standing and has that mean ε, and the sunlight is AM1.5G. The sphere is far smaller than the wavelength, and a value for a range is a mean over photon energy. The dip is the lowest clear local minimum from 390 to 750 nm, and its place is only rough.", "The lowest plasmon is taken as the first energy at which ε₁ rises through zero with an ε₂ under 2, or under 5 if that zero is sharp. The strongest peak of energy loss can lie far higher."], "values": {"unscreened_plasma_energy_of_free_electrons_eV": 3.3, "polarisation_of_plasmon_and_onset": "none, as they are those of the mean ε", "lowest_plasmon_eV": 3.53, "interband_onset_eV": null, "width_of_clear_window_above_plasmon_eV": 0.0, "reflectance_percent": {"450 nm": 51, "550 nm": 60, "633 nm": 63, "650 nm": 63}, "permittivity_at_633_nm": {"ε1": -8.5, "ε2": 16}, "dip_in_reflectance": {"wavelength_nm": 440, "reflectance_percent": 50}, "interband_ε2": {"0.5 eV": 40, "0.75 eV": 66, "1 eV": 49, "1.25 eV": 32, "1.5 eV": 26, "2 eV": 15, "3 eV": 6.3, "5 eV": 6.4}, "plasmonic_quality_−ε1/ε2_at_633_nm": 0.52, "colour_CIELAB": {"L*": 82, "a*": -1, "b*": 7, "C*": 7}, "sunlight_absorbed_by_an_opaque_piece_percent": 38, "daylight_through_a_10_nm_film_percent": 32, "width_of_hyperbolic_range_eV": 0.0, "absorption_of_a_small_sphere_in_water_um2_per_um3": {"400 to 700 nm": 27, "700 to 1350 nm": 4.7}, "mean_interband_ε2_from_800_to_2500_nm": 45}, "structure": {"cell": {"a": 5.978, "c": 7.202}, "sites": [["Ni", "9d", 0.2473, 0, 0], ["Se", "6c", 0, 0, 0.2575]], "relaxed_in": "r²SCAN", "starting_structure": "a measured one from the Crystallography Open Database"}, "ground_state": {"method": "r²SCAN", "program": "dft", "energy_above_hull_meV_per_atom": 0, "magnetic_order": "none"}, "notes_on_the_results": {"notes": ["The mean ε₁ first rises through zero at 0.40 eV, but with an ε₂ of 45 that is too damped to count as a plasmon. The lowest zero that is sharp, or has little loss, is the plasmon at 3.53 eV. By axis, the lowest plasmons are: 3.56 eV (a zero at 0.39 eV is too damped) across c and 3.46 eV (a zero at 0.42 eV is too damped) along c.", "Up to 8 eV, the mean ε₂ of the transitions between bands has local peaks of 66 at 0.8 eV and 8.2 at 5.4 eV. It is already over 1 at 0.3 eV, the lowest energy that is looked at, so no onset is given. It is over 1 at the plasmon, so no clear window, in which it would stay under 1, opens there.", "At 633 nm, depending on the polarisation, it reflects 64% across c and 61% along c, a contrast of 3 points.", "Between 0.5 and 5 eV, a small sphere of it in water absorbs with its most prominent peak at 3.28 eV, where its cross-section for each volume is 85 μm² per μm³ and ε is −2.5 + 3.8i for the polarisation that absorbs most. The sphere's plasmon needs ε₁ near −3.5 and a small ε₂.", "From 0.82 eV to 0.97 eV, ε₁ is negative for one polarisation and positive for another, and that is the widest of several such stretches. But to count as hyperbolic it has to be larger in size than ε₂ in both, and no such range is 0.05 eV wide. Within that stretch it comes nearest at 0.89 eV, where ε is −8.1 + 64i across c and 7.6 + 54i along c."]}, "run_times": {"this_property": ["r²SCAN single point with independent-particle optics (5 atoms, 864 k-points, 39 empty bands): 24 min on 4 vCPUs (AMD EPYC)."]}}